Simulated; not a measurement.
{"formula": "RaCrS2", "space_group": "P4/nmm", "property": "altermagnetism and spin splitting", "method": {"name": "r²SCAN+rVV10", "program": "dft", "known_error": "Its classing of a given order agreed with a second analysis for all 137 antiferromagnets in our tests, so it is as sure as the calculated order and structure."}, "notes": ["These values belong to the calculated collinear order, which may well not be the real one, and another order would have others.", "The values leave out spin–orbit coupling.", "The remaining notes are on the crystal's structure and ground state.", "Nearly all the compounds of Ra from which the hull is built are copies of like elements' compounds, so a missing competing phase is likelier than usual.", "r²SCAN+rVV10 can give a metal moments that are too large, or that the real one lacks, and can choose the wrong order."], "caution": "The crystal's structure or ground state is in some doubt; see the notes after the results.", "structure": {"origin_choice": 2, "cell": {"a": 4.655, "c": 9.243}, "sites": [["Ra", "2c", 0.25, 0.25, 0.3084], ["Cr", "2c", 0.25, 0.25, 0.9173], ["S", "2a", 0.75, 0.25, 0], ["S", "2c", 0.25, 0.25, 0.6545]], "relaxed_in": "r²SCAN+rVV10", "starting_structure": "a calculated one, made by putting other elements into a structure from the Materials Project or the Crystallography Open Database, with its cell estimated from like compounds, by learned potentials and a fit to DFT's volumes"}, "values": {"is_altermagnet": false, "largest_spin_moment_within_a_sphere_μB": 3.33}, "ground_state": {"method": "r²SCAN+rVV10", "program": "dft", "energy_above_hull_meV_per_atom": 0, "magnetic_order": "antiferromagnetic", "kind_of_order_is_decided_in_this_method": false}, "notes_on_the_results": {"notes": ["In the calculated order, spins are parallel out to 7.52 Å, and opposed in all of the Cr–Cr pairs at 8.39 Å and in all at 9.24 Å. The real crystal's pattern can be another.", "It isn't an altermagnet, since a translation takes one spin's atoms to the other's, which makes the two spins' bands the same at every k-point. None of the orders that were searched is one.", "The remaining notes are on the crystal's structure and ground state.", "The magnetic order is undecided, since the lowest states are too close to rank with confidence.", "The Cr ions lie on a symmetry axis and, by a rough count from the net moment, may have their d level partly filled, and no run started from a Jahn–Teller distortion that alternates from ion to ion. So r²SCAN+rVV10 could have missed a gap that needs such a distortion, or an order of the orbitals or charges.", "The ground state's bands, in r²SCAN+rVV10, touch or overlap only slightly, and that functional can close a real gap."]}}